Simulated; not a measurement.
{"formula": "Y8Pt3Te4S", "space_group": "R-3m", "property": "plasma frequency and Fermi velocity", "method": {"name": "r²SCAN+rVV10", "program": "The DFT code and BoltzTraP2 26.3.1", "known_error": "In our tests on 28 metals, its plasma frequencies missed the measured ones by 13% in the median and were mostly too high, most of all in the magnets Fe and FeSn, at 1.7 and 2.6 times the measured."}, "notes": ["BoltzTraP2 interpolated the bands from 417 irreducible k-points. The sums over the Fermi surface are at 300 K, without spin–orbit coupling. The plasma frequency is Drude's, unscreened. All electrons are taken to have one mean free path λ, which isn't calculated. Correlations that make electrons heavier are left out."], "structure": {"cell": {"a": 8.286, "c": 21.415}, "sites": [["Y", "6c", 0, 0, 0.2362], ["Y", "18h", 0.1639, 0.8361, 0.0953], ["Pt", "9d", 0.5, 0, 0.5], ["Te", "3a", 0, 0, 0], ["Te", "9e", 0.5, 0, 0], ["S", "3b", 0, 0, 0.5]], "relaxed_in": "r²SCAN+rVV10", "starting_structure": "a calculated one from the Alexandria database"}, "values": {"plasma_frequency_eV": 2.06, "rms_fermi_velocity_1e5_m_per_s": 2.55, "resistivity_times_mean_free_path_1e-16_ohm_m2": 33.0, "lowest_plasma_frequency_eV": 1.76, "highest_plasma_frequency_eV": 2.57, "resistivity_times_mean_free_path_along_best_axis_1e-16_ohm_m2": 23.0, "resistivity_times_mean_free_path_along_worst_axis_1e-16_ohm_m2": 42.1}, "ground_state": {"method": "r²SCAN+rVV10", "program": "dft", "energy_above_hull_meV_per_atom": 59, "magnetic_order": "none"}, "notes_on_the_results": {"notes": ["The plasma frequency is 1.76 eV in the ab plane and 2.57 along c, with a root mean square of 2.06. On their own k-mesh, these sums have 0.66 states per eV and atom at the Fermi level.", "The resistivity times λ is 42.1 × 10⁻¹⁶ Ω m² in the ab plane and 23.0 along c, with a harmonic mean of 33.0."]}, "run_times": {"this_property": ["r²SCAN+rVV10 single point with band energies, 7 runs (16 atoms, 5×5×5 k-mesh): from 15 s (bands at 32 k-points) to 60 s (bands at 417 k-points) on 16 vCPUs, summing to 3.8 min.", "BoltzTraP2, band interpolation and Boltzmann transport, 4 runs (16 atoms): from 2 s (8 bands, 146 irreducible k-points) to 3 s (8 bands, 417 irreducible k-points) on 4 vCPUs (AMD EPYC), summing to 11 s.", "Together these used 62 vCPU-minutes."]}}